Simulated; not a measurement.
{"property": "binding energies and charge levels of a defect pair", "host": "wurtzite GaN", "formula": "GaN", "space_group": "P6_3mc", "defect": "F on a site of N next to Si on a site of Ga", "symbol": "F_N–Si_Ga", "method": "The defects' values and the gaps are calculated by DFT, and not measured. The main ones are the hybrid HSE06's, with r²SCAN's beside them where those were obtained. The program is the DFT code, a plane-wave PAW code, at 420 eV, with one mean-value k-point in each supercell. In every functional the cell is held at r²SCAN's lattice, and the host's sites and the distances between them are r²SCAN's. At each charge r²SCAN relaxed many starts in the small cell (sites, bonds made or broken, spins and random moves), and the best of those in the main cell. HSE06 then relaxed the best few at the charges that might be stable, with further starts where a carrier might settle on one atom. Charged cells have Kumagai and Oba's correction (Phys. Rev. B 89, 195205), by our own code, with the static permittivity. Band edges are the perfect crystal's in the same functional, a hybrid's from a coarse mesh plus r²SCAN's change to a fine one, and they aren't shifted to the measured gap. As a check of the size, r²SCAN's lowest structures were relaxed again in the large cell. There is no spin–orbit coupling, dispersion term or vibrational energy. Each run's spin is collinear and fixed. Open shells with no net spin were tried only on dangling bonds in a covalent crystal, or where some moments had turned over by themselves. Holes on separate anions were mostly tried only with parallel spins, so their net spin is undecided.", "known_error": "Against 60 measured levels of pairs, most of them in Si and none a deep one in an oxide, this method's HSE06 missed by 0.09 eV on average and by at most 0.42, so close levels or spins may be in the wrong order, and 14 of the 60 came out metastable or at or beyond a band's edge. Against 18 measured binding energies HSE06 missed by 0.21 eV on average and by at most 0.74, nearly always binding too strongly. Other functionals' values weren't checked against measurements. Levels in wide-gap oxides and nitrides are probably less sure, since they move with the share of exact exchange. The large cell moved about 95% of r²SCAN's levels and bindings by 0.09 eV or less, though it tends to move a layered host's further. Searching 61 defects again, with three times the random moves, found a lower state in HSE06 for 5 of them, by 0.2 to 0.5 eV, and at 7 of 183 stable charges.", "definitions": "The two parts are nearest neighbours of their kinds of site, and an interstitial lies beside its partner or on an atom beside it. A binding energy is the separate parts' energy less the pair's, so it's positive where they attract. At a fixed charge the parts share it in the cheapest way that their counted states allow, which may leave a hole (h⁺) or an electron (e⁻) to the crystal. At a given Fermi level each has its own stable charge, and electrons come and go at that level. A neutral defect is the lowest of its neutral state and its charged ones with their carriers given to the crystal, at the band's edge or self-trapped. Each charge has the lowest sites, shape and spin that were found for it, so a level may join states on unlike sites. Levels are thermodynamic. Stable charges, structures and unlabelled values are HSE06's. A level at or just beyond an edge is of a localised state, and may lie inside the real gap, above all where HSE06's is too narrow. Another functional's values are for the same charges, from its own valence band, and may lie outside its own gap. They're left out where no such state was obtained in it, or its lowest isn't counted. A state isn't counted if a carrier has over 30% of its weight spread on the far half of the atoms, so shallow, hydrogen-like levels are missing, and such a donor or acceptor shows as charged across the gap. Nor is one in which the host breaks down at an extreme charge, by joining its anions with more holes than the parts bring or by further atoms leaving their sites, though most that have a milder charge's shape do count, as do most pairs with v_O at +2. Such states weren't searched in full. A state's energy is its cell's less the perfect cell's, with its electrons exchanged at the valence band's top and no reservoir for its atoms. Its nearest atoms are in Å from its middle. An atom's moment is the spin in its share of the cell, which can be a neighbour's dangling bond's. A small v is a vacancy.", "notes_with_values_in_HSE06_unless_they_name_another_method": [], "band_gap_eV": {"HSE06": 3.2, "r2SCAN": 2.35}, "binding_energies": {"at_fixed_charge": [{"reaction": "F_N(+2) + Si_Ga(+1) → F_N–Si_Ga(+3)", "binding_eV": {"HSE06": -1.34, "r2SCAN": -1.35, "r2SCAN_in_the_large_cell": -1.36}}, {"reaction": "F_N(0) + Si_Ga(+1) → F_N–Si_Ga(+1)", "binding_eV": {"HSE06": -0.1, "r2SCAN": -0.15, "r2SCAN_in_the_large_cell": -0.14}}], "by_fermi_level_in_HSE06": [{"fermi_level": "the valence band's top", "reaction": "F_N(+2) + Si_Ga(+1) → F_N–Si_Ga(+3)", "binding_eV": {"HSE06": -1.34}}, {"fermi_level": "mid-gap", "reaction": "F_N(+2) + Si_Ga(+1) → F_N–Si_Ga(+3)", "binding_eV": {"HSE06": -1.34}}, {"fermi_level": "the conduction band's bottom", "reaction": "F_N(0) + Si_Ga(+1) → F_N–Si_Ga(+1)", "binding_eV": {"HSE06": -0.1}}], "between_neutral_defects_in_HSE06": {"binding_eV": {"HSE06": -0.1}, "with_their_carriers_in_the_crystal": ["F_N–Si_Ga(+1)", "Si_Ga(+1)"]}, "further_apart_in_r2SCAN": {"charge": 3, "about": "Some pairings beyond nearest neighbours, on the nearest pair's kinds of site, each relaxed once at its spin, with no search. A negative energy means that it's bound more strongly.", "pairings": [{"sites_apart_Å": 3.23, "energy_above_the_nearest_pair_eV": {"r2SCAN": -0.55}}, {"sites_apart_Å": 3.73, "energy_above_the_nearest_pair_eV": {"r2SCAN": -0.66}}, {"sites_apart_Å": 3.74, "energy_above_the_nearest_pair_eV": {"r2SCAN": -0.66}}, {"sites_apart_Å": 3.74, "energy_above_the_nearest_pair_eV": {"r2SCAN": -0.65}}, {"sites_apart_Å": 4.54, "energy_above_the_nearest_pair_eV": {"r2SCAN": -0.75}}, {"sites_apart_Å": 4.54, "energy_above_the_nearest_pair_eV": {"r2SCAN": -0.74}}]}}, "stable_charges_in_HSE06": [3, 1], "charge_transition_levels": [{"transition": "(+3/+1)", "above_valence_band_eV": {"HSE06": 2.06, "r2SCAN": 1.49, "r2SCAN_in_the_large_cell": 1.48}, "below_conduction_band_in_HSE06_eV": 1.14}], "levels_of_metastable_charges_between": [{"transition": "(+3/+2)", "above_valence_band_eV": {"HSE06": 2.23, "r2SCAN": 1.65}, "below_conduction_band_in_HSE06_eV": 0.96}, {"transition": "(+2/+1)", "above_valence_band_eV": {"HSE06": 1.89, "r2SCAN": 1.33}, "below_conduction_band_in_HSE06_eV": 1.31}], "parts_alone": {"F_N": {"stable_charges_in_HSE06": [2, 0], "charge_transition_levels": [{"transition": "(+2/0)", "above_valence_band_eV": {"HSE06": 2.68, "r2SCAN": 2.09, "r2SCAN_in_the_large_cell": 2.09}, "below_conduction_band_in_HSE06_eV": 0.51}], "levels_of_metastable_charges_between": [{"transition": "(+2/+1)", "above_valence_band_eV": {"HSE06": 2.89, "r2SCAN": 2.27, "r2SCAN_in_the_large_cell": 2.28}, "below_conduction_band_in_HSE06_eV": 0.31}, {"transition": "(+1/0)", "above_valence_band_eV": {"HSE06": 2.48, "r2SCAN": 1.91, "r2SCAN_in_the_large_cell": 1.91}, "below_conduction_band_in_HSE06_eV": 0.72}]}, "Si_Ga": {"stable_charges_in_HSE06": [1], "charge_transition_levels": []}}, "states": [{"method": "HSE06", "charge": 3, "stable_for_fermi_levels_eV": [0.0, 2.06], "net_spin_μB": 0, "structure": "One F lies 0.44 Å from a 4-fold site of N, with 1 Si at 1.73 Å, 4 Ga at 2.48 to 3.08 Å and 4 N at 2.71 to 3.11 Å. One Si lies on a 4-fold site of Ga, with 1 F at 1.73 Å and 3 N at 1.73 to 1.74 Å. Those two atoms are 1.73 Å apart.", "energy_eV": {"HSE06": 2718.969}, "of_which_Kumagai_Oba_correction_eV": 1.343, "nearest_atoms": ["F 0.71 0.41 -0.28", "Si -0.71 -0.41 0.28", "N -2.01 0.53 -0.37", "N -0.55 -2.00 -0.37", "N -0.55 -0.32 2.01", "Ga 1.06 2.79 0.32", "Ga 2.95 -0.48 0.32", "Ga 1.07 0.61 -2.82"], "next_state_found": {"method": "HSE06", "higher_by_eV": {"HSE06": 0.06}, "net_spin_μB": 0, "structure": "One F lies 0.44 Å from a 4-fold site of N, with 1 Si at 1.75 Å, 3 Ga at 2.48 Å and 3 N at 2.71 to 2.72 Å. One Si lies on a 4-fold site of Ga, with 3 N at 1.73 Å and 1 F at 1.75 Å. Those two atoms are 1.75 Å apart."}}, {"method": "HSE06", "charge": 2, "stable_for_fermi_levels_eV": null, "net_spin_μB": 1, "structure": "One Si lies 0.37 Å from a 4-fold site of Ga, with 1 F at 1.66 Å and 3 N at 1.73 to 1.74 Å. One F lies 0.66 Å from a 4-fold site of N, with 1 Si at 1.66 Å, 3 Ga at 2.42 to 2.46 Å and 3 N at 2.61 to 2.63 Å. Those two atoms are 1.66 Å apart. Its largest moments, in μB, are 0.17 on Ga, 0.14 on F, 0.14 on Ga and 0.14 on Ga.", "energy_eV": {"HSE06": 2721.204}, "of_which_Kumagai_Oba_correction_eV": 0.595}, {"method": "HSE06", "charge": 1, "stable_for_fermi_levels_eV": [2.06, 3.2], "net_spin_μB": 0, "structure": "One Si lies 0.52 Å from a 4-fold site of Ga, with 1 F at 1.61 Å and 3 N at 1.74 Å. One F lies 0.87 Å from a 4-fold site of N, with 1 Si at 1.61 Å, 3 Ga at 2.38 to 2.45 Å and 3 N at 2.52 to 2.56 Å. Those two atoms are 1.61 Å apart.", "energy_eV": {"HSE06": 2723.091}, "of_which_Kumagai_Oba_correction_eV": 0.143, "nearest_atoms": ["Si 0.02 0.01 -0.80", "F -0.02 -0.01 0.80", "N 1.52 0.87 -1.04", "N -1.46 0.88 -1.06", "N 0.03 -1.71 -1.06", "Ga -1.49 0.91 2.44", "Ga 0.05 -1.74 2.45", "Ga 1.54 0.89 2.45"], "next_state_found": {"method": "HSE06", "higher_by_eV": {"HSE06": 0.15}, "net_spin_μB": 0, "structure": "One Si lies 0.38 Å from a 4-fold site of Ga, with 1 F at 1.63 Å and 3 N at 1.73 to 1.75 Å. One F lies 0.89 Å from a 4-fold site of N, with 1 Si at 1.63 Å, 3 Ga at 2.20 to 2.52 Å and 4 N at 2.50 to 2.82 Å. Those two atoms are 1.63 Å apart."}}], "search": {"charges_tried": [-1, 0, 1, 2, 3, 4, 5], "r2SCAN_relaxations_in_the_small_cell": 318, "r2SCAN_relaxations_in_the_main_cell": 35, "HSE06_relaxations": 11}, "host_crystal": {"lattice": "relaxed in r²SCAN", "primitive_cell_Å": ["3.1830 0.0000 0.0000", "-1.5915 2.7566 0.0000", "0.0000 0.0000 5.1833"], "atoms_Å": ["Ga 0.0000 1.8377 0.0001", "Ga 1.5915 0.9189 2.5917", "N 0.0000 1.8377 1.9530", "N 1.5915 0.9189 4.5447"], "static_permittivity_in_r2SCAN_xx_yy_zz": [9.6, 9.6, 10.6], "supercells": {"small": {"atoms": 72, "nearest_image_Å": 9.9}, "main": {"atoms": 156, "nearest_image_Å": 12.6, "matrix": [[3, -1, 1], [-2, -3, 2], [1, -2, -2]], "k_point": [0.23, 0.27, 0.25]}, "large": {"atoms": 312, "nearest_image_Å": 16.4}}}, "run_times": ["search of many r²SCAN relaxations, four at a time, in the small cell, 11 runs (72 atoms): 366 to 1,417 s each on 16 vCPUs (AMD EPYC).", "r²SCAN relaxation, in the main cell, 42 runs: 49 to 346 s each on 8 vCPUs (AMD EPYC, Intel Xeon).", "HSE06 band edges, in the primitive cell (4 atoms): 11 s on 32 vCPUs (AMD EPYC).", "r²SCAN band edges, in the primitive cell, 2 runs (4 atoms): 6 to 9 s each on 32 vCPUs (AMD EPYC).", "HSE06 relaxation, in the main cell, 12 runs: 6 to 11 s each on one H100.", "r²SCAN relaxation, in the large cell: 58 s on 32 vCPUs (AMD EPYC).", "r²SCAN relaxation, in the large cell, 2 runs: 6 s each on one H100."]}